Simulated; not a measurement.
{"formula": "SiC", "space_group": "R3m", "property": "point defect", "of": {"defect": "P on Si's site", "site": ["Si", "3a", 0, 0, 0.6191]}, "method": {"name": "HSE06 supercell at one k-point, with the atoms held where r²SCAN left them after a search in PBEsol, and corrected for its size", "program": "VASP 6.6.1, with our DFT code for the band gap and the permittivities, and pydefect 0.10.1 for the correction", "known_error": "Twenty donors' levels were 0.13 eV from measured ones on average, but the eight deeper than 0.1 eV were 0.3 off and the worst 1.2."}, "notes": ["Only the nearest neighbours are listed, so longer bonds may be left out.", "The remaining notes are on the crystal's structure and ground state.", "The gap in r²SCAN is typically 20 to 30% too narrow, by our tests."], "caution": "Some of these results are doubtful; see the notes after them.", "structure": {"cell": {"a": 3.079, "c": 52.864}, "sites": [["Si", "3a", 0, 0, 0], ["Si", "3a", 0, 0, 0.0953], ["Si", "3a", 0, 0, 0.2381], ["Si", "3a", 0, 0, 0.381], ["Si", "3a", 0, 0, 0.5238], ["Si", "3a", 0, 0, 0.6191], ["Si", "3a", 0, 0, 0.8095], ["C", "3a", 0, 0, 0.0357], ["C", "3a", 0, 0, 0.131], ["C", "3a", 0, 0, 0.2739], ["C", "3a", 0, 0, 0.4168], ["C", "3a", 0, 0, 0.5595], ["C", "3a", 0, 0, 0.6548], ["C", "3a", 0, 0, 0.8453]], "relaxed_in": "r²SCAN", "starting_structure": "a calculated one from the Materials Project"}, "values": {"host_band_gap_eV": 2.74, "stable_charges": [1, 0], "transition_levels": [{"charges": "+1/0", "above_valence_band_eV": 2.67, "below_conduction_band_eV": 0.07, "kind": "shallow donor"}]}, "measured": ["Measured on SiC (6H, P63mc): defect level below the conduction band 80 meV (for P, donor, hexagonal Si site).", "Measured on SiC (4H, P63mc): defect level below the conduction band 60 meV (for P, donor, hexagonal site).", "Measured on SiC (4H, P63mc): defect level below the conduction band 120 meV (for P, donor, cubic Si site).", "Measured on SiC (phase not stated): defect level below the conduction band 60 meV (for P, donor, hexagonal site).", "Measured on SiC (4H, P63mc): defect level below the conduction band 93 meV (for P, donor, deeper of two levels)."], "ground_state": {"method": "r²SCAN", "program": "our DFT code", "energy_above_hull_meV_per_atom": 0, "magnetic_order": "none"}, "notes_on_the_results": {"notes": ["Charges from +1 to −1 were calculated, in a supercell of 126 atoms whose images lie 9.2 Å apart. There, at one mean-value k-point, away from Γ, VASP relaxed twelve defect structures with PBEsol, and then, with r²SCAN, the best at each charge that the defect held. A relaxation stops, often at its first step in the second functional, once it is predicted to gain under 4 meV more in the first or 8 meV in the second, and that gain is counted. One that runs out of steps may have up to 50 meV left. The size correction (after Kumagai and Oba) uses a static permittivity of 9.8 to 10.2 by axis. Of three sites it is on the one that is lowest at a charge of +1, by 0.02 and 0.07 eV in PBEsol. Its other charges were started only there, and on another site its levels may differ. Of the seven sites that Si has, only three were calculated.", "VASP then ran HSE06 on two of the defect's structures and on the perfect cell, with the atoms held. Those are the states that were stable in r²SCAN or might become so, and the hybrid hasn't tested any other charge. The valence-band top is the perfect cell's highest level, moved by r²SCAN's step from its k-point to the true top, and the gap of 2.7 eV is HSE06's by our DFT code.", "As the Fermi level rises through the gap, the defect's charge goes from +1 to 0. (+1/0) is shallow: no deeper state of its electron was found, and a hydrogen-like model with a calculated band mass of 0.5 free-electron masses binds it by roughly 0.069 eV. No negative state was found to be stable in the gap.", "Counting from the valence-band top, the study from r²SCAN's energies, in the same gap, has (+1/0) shallow, about 0.069 eV from the conduction-band bottom by a hydrogen-like model.", "At a charge of +1, it has 4 C at 1.82 Å, where Si had 4 C at 1.89 Å.", "In HSE06 some of the charge is in a band at a charge of 0, so that state is left out.", "At a charge of −1 the extra electrons spread widely from each of the search's usual starting structures that settled in PBEsol, whose conduction band lies too low. So four distorted starting structures were relaxed again at a k-point where that band lies 0.43 eV higher. None gave a settled structure with those electrons localised in the gap. A DX centre isn't ruled out.", "These further numbers aren't settled. A state at a charge of 0 isn't counted, since some of the charge is in a band. If it is counted, then by HSE06's own states, at +1 and 0, (+1/0) lies 0.20 eV inside the conduction band. The energy of so spread an electron depends on the cell. At its one k-point, the perfect crystal's lowest empty level lies 0.44 eV above the conduction-band bottom, and the electron gains up to 0.10 eV by exchange with itself.", "A shallow level's depth isn't the hybrid's own, since the model takes its mass and permittivity from the study in r²SCAN. HSE06 often makes so wide a gap too narrow, by a few tenths of an eV or, in the widest, by over 2 eV, so levels may lie further from one edge or both than is given, and one just inside the true gap may be missed."]}, "run_times": {"this_property": ["Our DFT code, r²SCAN single point (14 atoms, 64 k-points): 6 s on 4 vCPUs (AMD EPYC).", "Our DFT code, HSE06 single point with band energies (14 atoms, 64 k-points, bands at 1 k-point): 23 s on 16 vCPUs (AMD EPYC).", "Our DFT code, r²SCAN single point with band energies (14 atoms, 169 k-points, bands at 4 k-points): 10 s on 4 vCPUs (AMD EPYC).", "Our DFT code, r²SCAN DFPT Γ-point phonons, permittivity and Born charges with their ground state (14 atoms, 64 k-points, further k-points of its own for the field's response): 23 s on 16 vCPUs (AMD EPYC).", "pydefect, finite-size charge corrections, 12 runs: 3 to 4 s each on 4 vCPUs, summing to 41 s.", "Its runs, timed or not, include those on the perfect crystal, and the semilocal search for the defect's structures."]}}